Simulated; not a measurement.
{"formula": "PtRh5Se8", "space_group": "F-43m", "property": "orbital make-up of the electronic states", "method": {"name": "r²SCAN, with Löwdin's projections of the states", "program": "our DFT code", "known_error": "In our tests on 61 crystals, our DFT code and VASP agreed within 0.05 eV on a centre and 1 point on a share nine times in ten, but another choice of orbitals often changes a share by 10 to 60% of itself, and typically moves a centre by 0.1 eV, or by 0.3 for an early metal's d and 0.7 for a metal's p."}, "notes": ["Our DFT code projects the states on free atoms' orbitals, made orthogonal by Löwdin's method, and our own script averages over energy, so counts and shares are approximate.", "A shell's centre is the mean energy of the middle 80% of its filled states, over all its element's atoms, and its marks are the means around their 10% and 90% points. Its count includes its share of the bonds, so a formally empty shell has one too.", "Energies are from the Fermi level, and states are counted down to −12 eV, or −17 for Se 4p. A shell may have gaps between its marks, so its centre is a mean and needn't be a level. Weight in a distant band can pull a mark far out, and the centre too.", "Densities of states are of both spins, and are converged to about 5%, except beside narrow peaks and in dips. Those at the Fermi level are averaged over about 0.1 eV, so beside a steep edge they take in its tail.", "The rest of the states lies in shells that aren't named, such as most elements' outer s, or in no orbital, as between the atoms. Most metals' empty p shells aren't projected on, so their neighbours' counts and shares take in part of that weight.", "These states are calculated without spin–orbit coupling, which would split Pt 5d and Se 4p."], "structure": {"cell": {"a": 10.339}, "sites": [["Pt", "4a", 0, 0, 0], ["Rh", "4c", 0.25, 0.25, 0.25], ["Rh", "16e", 0.6252, 0.6252, 0.6252], ["Se", "16e", 0.3835, 0.3835, 0.3835], ["Se", "16e", 0.8646, 0.8646, 0.8646]], "relaxed_in": "r²SCAN", "starting_structure": "a calculated one from the Alexandria database"}, "values": {"filled_shells": {"Pt 5d": {"electrons_per_atom": 8.8, "centre_eV": -3.17, "lower_mark_eV": -5.6, "upper_mark_eV": -1.0}, "Rh 4d": {"electrons_per_atom": 8.0, "centre_eV": -2.69, "lower_mark_eV": -5.3, "upper_mark_eV": -0.9}, "Se 4p": {"electrons_per_atom": 4.2, "centre_eV": -4.17, "lower_mark_eV": -6.2, "upper_mark_eV": -1.1}}, "states_at_the_fermi_level_per_eV_per_atom": 0.64, "mean_states_per_eV_per_atom_in_ranges_from_the_fermi_level": {"−1.5 to 0 eV": 0.69, "−0.3 to 0 eV": 0.49, "0 to 0.3 eV": 0.47, "0 to 1.5 eV": 0.35}, "shares_at_the_fermi_level_percent": {"Rh 4d": 47, "Se 4p": 39, "Pt 5d": 7, "the rest": 8}, "states_at_the_fermi_level_per_eV_per_atom_of_its_element": {"Pt 5d": 0.59, "Rh 4d": 0.84, "Se 4p": 0.44}}, "ground_state": {"method": "r²SCAN", "program": "our DFT code", "energy_above_hull_meV_per_atom": 47, "magnetic_order": "none"}, "notes_on_the_results": {"notes": ["Within 1.5 eV of the Fermi level the density of states, per eV and atom and averaged over about 0.1 eV, is highest (1.57) at the lower end of that range. Within 1.5 eV of the Fermi level it is lowest (0.098) at +1.05 eV."]}, "run_times": {"this_property": ["Our DFT code, r²SCAN single point with density of states (14 atoms, 6×6×6 k-mesh, 11×11×11 k-mesh for the density of states): 25 s on 16 vCPUs (AMD EPYC)."]}}